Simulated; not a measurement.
{"property": "capture of carriers at a defect's level", "host": "4H-SiC", "formula": "SiC", "space_group": "P6_3mc", "defect": "C on a site of Si next to Cl on a site of C", "symbol": "C_Si–Cl_C", "level": "(+3/+2)", "lies_on": "the hexagonal site of C and the quasi-cubic site of Si", "series": ["Capture at the levels of C_Si–Cl_C in 4H-SiC", "Capture at the (+3/+2) level of C_Si in 4H-SiC, alone and with a neighbouring defect", "Capture at the (+3/+2) level of Cl_C in 4H-SiC, alone and with a neighbouring defect"], "method": "Every value is calculated by DFT, and not measured, in our plane-wave PAW DFT code. Each is under its method's name: the screened hybrid HSE06; DD-r²SCAN, which is r²SCAN with a share of 1/ε∞ = 0.151 of unscreened exact exchange; the middle-range hybrid HISS; or plain r²SCAN, whose gap is too narrow. The cell has 160 sites, on r²SCAN's lattice, with a shifted 2×2×2 k-mesh and smooth cutoffs centred on 390 eV (HSE06, DD-r²SCAN, HISS and r²SCAN). Each charge's start came from a search of many sites, shapes and spins in r²SCAN and HSE06, on an earlier build. HSE06 relaxed those starts. To find two states that a downhill path joins, one charge's structure is then given the other charge and relaxed. Each method relaxed both states at those spins, and followed each along the line through the minima, with closed shells kept unpolarised. Lower electronic states were searched for at both minima's structures, and not at the other points. The points take a looser SCF tolerance than the default, which moved a test's energy by under 0.2 meV. Where the carrier leaves its orbital on the defect, the difference of the two curves is extended as a straight line. Levels have Kumagai and Oba's correction (Phys. Rev. B 89, 195205), and count from that method's own band edges. The ions beyond the cell are added, as a second vibration that a point charge displaces, to the relaxation energies, Huang–Rhys factors, light, barriers and cross-sections. Cross-sections follow Alkauskas, Yan and Van de Walle (Phys. Rev. B 90, 075202), on each method's anharmonic curves. All take HSE06's electron–phonon coupling with the bands within 26 meV of the edge, uncorrected for the cell's charge, and a point charge's Sommerfeld factor at HSE06's harmonic mean mass. That analysis is by our own code. There is no spin–orbit coupling, dispersion term, vibrational entropy or narrowing of the gap by vibrations.", "lab_check": {"result": "This kind missed most of the marks that were set before it was compared with measurements. Only its levels passed. The figures are HSE06's, mostly for Si, Ge and GaN, and no gate oxide or silicon nitride was checked.", "levels": "Passed in HSE06 and DD-r²SCAN, and missed in the other two. 55 of 57 were found, and missed by 0.13 eV on average (10% of the gap), and by up to 0.67. DD-r²SCAN's missed by 0.13, HISS's by 0.18 and r²SCAN's by 0.28. Differences within a host missed by 0.14 eV, which is 90% of their mean size, though those over 0.2 eV had the right sign in 93% of pairs. The only three in oxides (Ga₂O₃ and ZnO) were all about 0.4 eV too shallow (34 to 71% of their depth). HSE06's gaps of GaN and AlN are 8% too narrow, and the other hybrids' 5 to 16% too wide. Oxides' gaps may be further off.", "relaxation_energies": "Missed. 20 were too large by 0.17 eV on average (53% of the measured mean), as an offset and not a factor, and the other hybrids' were larger still. In GaN about 0.07 eV of that comes from how the measured ones are defined. Changes within a host were good to 28%, and those over 0.1 eV had the right sign in 96% of pairs. Ten phonon energies were 37% too low, largely as they leave out the ions beyond the cell.", "light": "Missed. All 16 energies were too low, by 0.45 eV on average (17%; DD-r²SCAN's missed by 12% and HISS's by 11%) and by up to 1.3 in ZnO, though changes over 0.2 eV within a host all had the right sign. Ten widths in GaN were within 11% on average, but their order was unreliable.", "cross_sections": "Missed badly. 30 of 44 got a value. The 16 that release under three times their relaxation energy were off by a median factor of 10, and by up to 10⁵. The other 14 were off by a median factor of about 6,000, and by up to 10¹⁰ or more, nearly all too low, as were all 7 at attractive centres.", "barriers": "Missed. The cross-sections' own had a value for only 11, which missed by 0.02 eV on average, or as much as their size. Of the 16 classical barriers on the curves, 8 were under 0.1 eV, and the rest were 0.12 to 2.3 eV. So a high barrier or a small cross-section here doesn't show that the real capture is slow."}, "known_error": "A random sample, of 69 levels of 25 defects, was repeated in HSE06 in a cell about twice as large, at one k-point. In gaps over 2 eV the levels moved by 0.3% of the gap on average, the relaxation energies by 1.5% of their mean and the barriers by 5% of theirs. In narrower gaps those were 1.3%, 7% and 27%, the last mostly in a few cases. Cross-sections typically moved under twofold, but at worst by over 10⁵ (in Ge). By the later, fuller set of those repeats, about one in nine distances between the minima, and one in seven Huang–Rhys factors, moved by 10% or more. Searching 26 crossings in all coordinates changed their barriers by about 20% of their mean, and lowered 5 by over 0.1 eV. In a small cell, VASP's HSE06 repeated 172 sums of the two relaxation energies to 0.3% of their mean in the wider gaps, and to 0.5% in the narrower. In one more it ended in another electronic state, and was 55% higher. A barrier that rests on an extended curve is rough. Searching 61 defects again, with three times the random moves, found a lower state at 7 of their 183 stable charges (4%).", "definitions": "Q is the mass-weighted distance along the straight line from the higher charge's minimum (x = 0) to the lower's (x = 1). A charge's relaxation energy is its energy at the other's structure above its own minimum. Its phonon energy is from the cell's curvature along Q about that minimum, and its Huang–Rhys factor counts the phonons in its relaxation. A barrier on the curves is the least classical energy at which the two states meet, with the carrier at its band's edge. Tunnelling or a crossing off the line can make a real activation energy far lower, and a repulsive centre's field adds to it. Marcus's is (released − λ)²/4λ, for the mean relaxation energy λ, where the two are within twofold. A capture is inverted if it releases more than the final charge's relaxation energy. Light's energies are vertical ones, between the level and that band's edge. They're given where they lie in the gap and both charges keep the carrier on the defect, and don't show that it glows. A width is at half height, for a Gaussian. It takes one vibration along the line for all those in the cell, and so is narrower than they would give wherever soft and stiff ones both take part. A cross-section is for direct capture by many phonons alone, into one final structure, and is the coefficient over √(3kT/m), with the density-of-states mass. It leaves out capture through excited or hydrogen-like states, other vibrations, Auger capture and light, so a real one can be far larger. The carrier is taken to be in its band, though many oxides trap holes by themselves. A host's atom between the sites, with an empty site beside it, has sometimes just swung aside by about 1 Å, with its bonds whole. A small v is a vacancy.", "notes_with_values_in_HSE06_unless_they_name_another_method": ["Some of these results are doubtful; see the notes after them."], "band_gap_eV": {"HSE06": 3.14, "DD-r²SCAN": 3.5, "HISS": 3.68, "r²SCAN": 2.61}, "level_above_valence_band_eV": {"HSE06": 0.95, "DD-r²SCAN": 1.0, "HISS": 1.14, "r²SCAN": 0.55}, "distance_between_the_minima_u½Å": {"HSE06": 0.67, "DD-r²SCAN": 0.68, "HISS": 0.68, "r²SCAN": 0.66}, "longest_move_of_an_atom_Å": {"HSE06": 0.07, "DD-r²SCAN": 0.07, "HISS": 0.07, "r²SCAN": 0.07}, "part_of_each_relaxation_energy_from_ions_beyond_the_cell_eV": 0.09, "states": [{"charge": 3, "net_spin_μB": 0, "structure_in_HSE06": "One C lies 0.55 Å from a 4-fold site of Si, with 3 C at 1.52 to 1.53 Å. One Cl lies on a 4-fold site of C, with 3 Si at 2.22 to 2.23 Å and 1 C at 2.49 Å. Those two atoms are 2.49 Å apart.", "relaxation_energy_eV": {"HSE06": 0.39, "DD-r²SCAN": 0.41, "HISS": 0.43, "r²SCAN": 0.37}, "phonon_energy_meV": {"HSE06": 76, "DD-r²SCAN": 77, "HISS": 80, "r²SCAN": 74}, "Huang_Rhys_factor": {"HSE06": 4.7, "DD-r²SCAN": 4.9, "HISS": 5.1, "r²SCAN": 4.6}}, {"charge": 2, "net_spin_μB": 1, "structure_in_HSE06": "One C lies 0.62 Å from a 4-fold site of Si, with 3 C at 1.56 to 1.57 Å. One Cl lies on a 4-fold site of C, with 3 Si at 2.22 to 2.23 Å and 1 C at 2.52 Å. Those two atoms are 2.52 Å apart.", "relaxation_energy_eV": {"HSE06": 0.36, "DD-r²SCAN": 0.38, "HISS": 0.4, "r²SCAN": 0.34}, "phonon_energy_meV": {"HSE06": 72, "DD-r²SCAN": 73, "HISS": 76, "r²SCAN": 70}, "Huang_Rhys_factor": {"HSE06": 4.5, "DD-r²SCAN": 4.7, "HISS": 4.9, "r²SCAN": 4.4}}], "electron_capture": {"reaction": "C_Si–Cl_C(+3) + e⁻ → C_Si–Cl_C(+2)", "centre": "attractive", "energy_released_eV": {"HSE06": 2.19, "DD-r²SCAN": 2.5, "HISS": 2.54, "r²SCAN": 2.06}, "barrier_rests_on_an_extended_curve_in": "HSE06, DD-r²SCAN, HISS and r²SCAN", "barrier_on_the_curves_eV": {"HSE06": "over 2.5", "DD-r²SCAN": "over 2.5", "HISS": "over 2.5", "r²SCAN": "over 2.5"}, "Marcus's_barrier_eV": {"HSE06": 2.18, "DD-r²SCAN": "over 2.5", "HISS": "over 2.5", "r²SCAN": 2.01}, "emitted_light_eV": {"HSE06": 1.83, "DD-r²SCAN": 2.12, "HISS": 2.14, "r²SCAN": 1.71}, "its_width_at_0_K_eV": {"HSE06": 0.4, "DD-r²SCAN": 0.41, "HISS": 0.43, "r²SCAN": 0.39}, "absorbed_light_that_frees_the_carrier_eV": {"HSE06": 2.58, "DD-r²SCAN": 2.91, "HISS": 2.97, "r²SCAN": 2.43}, "doubts_on_the_cross_section": "In HSE06 the capture releases over three times its relaxation energy, where one vibration gives far too little, and other routes usually take over. An attractive centre often captures much faster through its hydrogen-like states.", "direct_multiphonon_cross_section_at_300_K_cm²": {"HSE06": "under 1e-24", "DD-r²SCAN": "under 1e-24", "HISS": "under 1e-24", "r²SCAN": 3.7e-24}, "in_HSE06": {"coupling_eV_per_u½Å": 0.03, "coupling_taken_at": "C_Si–Cl_C(+2)", "Sommerfeld_factor_at_300_K": 28.0}}, "hole_capture": {"reaction": "C_Si–Cl_C(+2) + h⁺ → C_Si–Cl_C(+3)", "centre": "repulsive", "energy_released_eV": {"HSE06": 0.95, "DD-r²SCAN": 1.0, "HISS": 1.14, "r²SCAN": 0.55}, "barrier_on_the_curves_eV": {"r²SCAN": 0.02}, "Marcus's_barrier_eV": {"HSE06": 0.22, "DD-r²SCAN": 0.23, "HISS": 0.31, "r²SCAN": 0.02}, "emitted_light_eV": {"HSE06": 0.56, "DD-r²SCAN": 0.59, "HISS": 0.71, "r²SCAN": 0.17}, "its_width_at_0_K_eV": {"HSE06": 0.44, "DD-r²SCAN": 0.45, "HISS": 0.46}, "absorbed_light_that_frees_the_carrier_eV": {"HSE06": 1.31, "DD-r²SCAN": 1.38, "HISS": 1.54, "r²SCAN": 0.89}, "doubts_on_the_cross_section": "A point charge overstates the repulsion of so heavy or weakly screened a carrier.", "direct_multiphonon_cross_section_at_300_K_cm²": {"HSE06": 4.5e-22, "DD-r²SCAN": 3.8e-22, "HISS": 1.5e-22, "r²SCAN": 4.4e-21}, "its_range_among_the_hybrids_in_decades": 0.5, "in_HSE06": {"coupling_eV_per_u½Å": 0.012, "coupling_taken_at": "C_Si–Cl_C(+3)", "Sommerfeld_factor_at_300_K": 2.2e-05, "coefficient_at_300_K_cm³_per_s": 4.1e-15, "cross_section_cm²": {"150 K": 1.5e-23, "450 K": 2.7e-21}, "its_activation_energy_near_300_K_eV": 0.12}}, "agreement_between_methods": {"the_level_lies": {"in the gap's lower half": "HSE06, DD-r²SCAN, HISS and r²SCAN"}, "the_lower_barrier_on_the_curves_is": {"the hole's": "HSE06, DD-r²SCAN, HISS and r²SCAN"}, "the_electron's_capture_is": {"inverted": "HSE06, DD-r²SCAN, HISS and r²SCAN"}, "the_hole's_capture_is": {"inverted": "HSE06, DD-r²SCAN, HISS and r²SCAN"}, "range_of_λ_among_the_hybrids_as_percent_of_its_mean": 11}, "atoms_in_HSE06": {"orbital_that_takes_the_carrier": "By Löwdin's projections at x = 0.5 and one k-point, which can make like atoms differ, it has 47% on C1 (mostly p), and 4% on the half of the atoms that is furthest from the defect.", "bonds_and_near_distances_that_change_most_Å_from_+3_to_+2": ["C3–Si5 1.968 → 1.909", "C2–Si4 1.961 → 1.904", "Si6–C4 1.963 → 1.909", "C3–C1 1.517 → 1.565", "C2–C1 1.517 → 1.564", "C4–C1 1.529 → 1.568"], "columns": "atom | place at x = 0, in Å from the defect's middle | move to x = 1, in Å | moments at x = 0 and 1, in μB | Bader charges likewise", "nearest_atoms": ["C1 | 0.00 1.17 0.42 | 0.00 0.07 0.03 | 0.00 0.44 | 0.03 -0.08", "Cl1 | 0.00 -1.17 -0.42 | 0.00 0.03 0.02 | 0.00 0.03 | -0.88 -0.88", "C2 | -1.31 1.50 -0.27 | -0.04 0.03 -0.01 | 0.00 0.04 | -1.87 -2.03", "C3 | 1.31 1.50 -0.27 | 0.04 0.03 -0.01 | 0.00 0.04 | -1.86 -2.03", "C4 | 0.00 0.74 1.89 | 0.00 0.01 0.05 | 0.00 0.04 | -1.89 -2.04", "Si1 | 1.82 -2.20 0.34 | -0.01 0.01 0.00 | 0.00 0.01 | 2.86 2.85", "Si2 | -1.82 -2.20 0.34 | 0.01 0.01 0.00 | 0.00 0.01 | 2.86 2.85", "Si3 | 0.00 -1.15 -2.65 | 0.00 0.01 0.02 | 0.00 0.00 | 2.85 2.85", "Si4 | -1.51 3.37 0.27 | 0.00 -0.03 -0.01 | 0.00 0.04 | 2.84 2.86", "Si5 | 1.51 3.38 0.26 | 0.00 -0.03 -0.01 | 0.00 0.04 | 2.84 2.85", "Si6 | 0.00 2.50 2.75 | 0.00 -0.03 -0.01 | 0.00 0.04 | 2.83 2.84"]}, "curves_in_HSE06": {"columns": "x | Q in u½Å | the cell's energy in eV above its own minimum, of C_Si–Cl_C(+3) | of C_Si–Cl_C(+2). Brackets mark a point that the curve leaves out, as one charge's electrons are changing their state there or before it, and a dash one that wasn't obtained.", "points": ["-2.91 | -1.95 | 2.598 | (3.877)", "-2.14 | -1.43 | 1.399 | 2.550", "-1.40 | -0.93 | 0.600 | 1.517", "-0.68 | -0.45 | 0.141 | 0.751", "0.00 | 0.00 | 0.000 | 0.270", "0.25 | 0.17 | 0.019 | 0.152", "0.50 | 0.33 | 0.076 | 0.068", "0.75 | 0.50 | 0.171 | 0.017", "1.00 | 0.67 | 0.304 | 0.000", "1.72 | 1.15 | 0.889 | 0.142", "2.47 | 1.65 | 1.822 | 0.604", "3.23 | 2.16 | 3.074 | 1.404", "4.02 | 2.69 | 4.672 | 2.604"]}, "host_crystal": {"primitive_cell_Å": ["3.0779 0.0000 0.0000", "-1.5390 2.6655 0.0000", "0.0000 0.0000 10.0772"], "supercell_matrix": [[0, 4, 0], [2, -1, -1], [-5, -2, 0]], "nearest_image_Å": 12.3, "means_over_directions_in_r²SCAN": {"optical_permittivity": 6.64, "static_permittivity": 10.0, "mean_longitudinal_optical_phonon_meV": 121}, "masses_of_one_band_and_valley_in_HSE06": {"electron": {"density_of_states": 0.35, "harmonic_mean": 0.34}, "hole": {"density_of_states": 1.6, "harmonic_mean": 0.68}}}, "notes_on_the_results": {"notes_with_values_in_HSE06_unless_they_name_another_method": ["This C_Si–Cl_C(+2) lies 0.02 eV above the lowest that was found at that charge, which lies on the hexagonal site of Si and the quasi-cubic site of C. The level between the two charges' lowest states, which needs a change of site, is at 0.93 eV from the valence band's edge.", "When the lowest C_Si–Cl_C(+2) was given a hole, it relaxed to a state 0.06 eV above the lowest C_Si–Cl_C(+3), which lies on the hexagonal site of C and the quasi-cubic site of Si."]}, "run_times": ["HSE06 relaxation and search for lower electronic states in our DFT code, 4 runs (160 atoms): 20 to 25 s each on one H100.", "HSE06 in our DFT code: both charges' relaxations, the points of both curves, and the searches for lower electronic states (160 atoms): 159 s on one H100.", "HSE06 relaxation of the perfect supercell, and band edges in the primitive cell, in our DFT code (160 atoms): 12 s on one H200.", "HSE06 electron–phonon couplings with the band edges in our DFT code (160 atoms): 104 s on one H100.", "DD-r²SCAN in our DFT code: both charges' relaxations, the points of both curves, and the searches for lower electronic states (160 atoms): 219 s on one H100.", "DD-r²SCAN relaxation of the perfect supercell, and band edges in the primitive cell, in our DFT code (160 atoms): 15 s on one H100.", "HISS in our DFT code: both charges' relaxations, the points of both curves, and the searches for lower electronic states (160 atoms): 251 s on one H100.", "HISS relaxation of the perfect supercell, and band edges in the primitive cell, in our DFT code (160 atoms): 33 s on one H200.", "r²SCAN in our DFT code: both charges' relaxations, the points of both curves, and the searches for lower electronic states (160 atoms): 702 s on 32 vCPUs (AMD EPYC 9755).", "r²SCAN relaxation of the perfect supercell, and band edges in the primitive cell, in our DFT code (160 atoms): 17 s on 32 vCPUs (AMD EPYC)."]}